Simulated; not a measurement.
{"material": "amorphous Ga₀.₈Hf₀.₂O₁.₆ on Ge", "family": "amorphous insulators on silicon, germanium and other cubic channels", "design": {"channel": "Ge", "host": "Ga", "guest": "Hf", "share": 0.2, "nitrogen": 0}, "what": "one cell of amorphous Ga₀.₈Hf₀.₂O₁.₆", "formula": "Ga36Hf9O72", "method": "Quenched from the melt with the learned potential PET-MAD, which also gave the vibrations, and relaxed with its cell in r²SCAN (our DFT code). The gap with vibrations is from one snapshot, so its difference from the gap at rest is noisy. A gap is at Γ. It passes over one filled level for every 20 anions, and up to as many empty ones that are spread over fewer than ten atoms. The optical permittivity is from r²SCAN in VASP.", "check_against_measurements": {"summary": "This method failed its check, against internal photoemission from one group on 12 channels and photoemission from seven groups on silicon. Between channels, a change in the insulator's conduction edge over the channel's valence edge was 0.68 eV off (root mean square), where 0.5 was allowed and predicting no change gives 0.70. A change of insulator was 0.69 eV off for electrons, against 0.64, and 0.87 for holes, against 0.92. Without silica, both were about twice as far off as predicting no change. Against internal photoemission, the conduction edges of insulators other than silica lay 0.5 eV too low on silicon, on average, and 0.5 eV too high on germanium. Barriers for holes were 0.7 eV too high on average, and Al₂O₃'s and HfO₂'s on silicon 0.9 to 2.3 eV too high. Nine of the alloy channels weren't compared, SiGe among them. The channel's gap, which the barrier for electrons subtracts, is unchecked, as are the density, the permittivity and the bonds.", "properties": {}}, "caveats": ["By our own rule, a cell is partly crystallised if its cations' strongest Bragg peak is over half a perfect crystal's. Glassy ones have 0.15 to 0.4 of it, and some lie between.", "The hybrid's gaps of these glasses can miss those of real films by about 2 eV either way. Silica's is 9.9 eV against a measured 8.9 (Afanas'ev and Stesmans, 2000)."], "quench_ps": 14.7, "partly_crystallised": false, "density_g_cm3": 5.714, "optical_permittivity_zz": 3.428, "gap_ev": {"r2scan": 3.115, "hse06": 4.252, "dielectric_dependent_pbe0": 5.409, "dielectric_dependent_pbe0_with_vibrations": 5.258}, "cations": {"Ga": {"anions_around": 4.5, "median_bond_angstrom": 1.887}, "Hf": {"anions_around": 5.778, "median_bond_angstrom": 2.077}}, "largest_force_left_ev_angstrom": 0.041, "structure_from_learned_potential": {"lattice_angstrom": [[11.543, 0.0, 0.0], [0.0, 11.543, 0.0], [0.0, 0.0, 11.543]], "sites_fractional": [["O", 0.5975, 0.3752, 0.3625], ["Ga", 0.3523, 0.8769, 0.2364], ["O", 0.003, 0.4961, 0.6297], ["O", 0.2897, 0.1588, 0.5866], ["Ga", 0.182, 0.7996, 0.9092], ["O", 0.1953, 0.5283, 0.2222], ["Hf", 0.1787, 0.0847, 0.2198], ["Hf", 0.1712, 0.0318, 0.631], ["Ga", 0.6486, 0.1981, 0.7377], ["O", 0.9158, 0.2116, 0.4801], ["O", 0.0109, 0.5593, 0.3789], ["Ga", 0.7247, 0.4697, 0.8252], ["O", 0.6286, 0.8268, 0.543], ["Ga", 0.0453, 0.4779, 0.2432], ["O", 0.4124, 0.2159, 0.4056], ["O", 0.843, 0.3993, 0.9024], ["Ga", 0.7905, 0.2736, 0.5545], ["Ga", 0.2099, 0.8693, 0.4274], ["O", 0.2367, 0.8829, 0.5903], ["Hf", 0.5424, 0.5106, 0.0572], ["O", 0.3822, 0.8754, 0.3968], ["O", 0.944, 0.2514, 0.0149], ["O", 0.8107, 0.9406, 0.5271], ["O", 0.0073, 0.3509, 0.3284], ["O", 0.2425, 0.5463, 0.6378], ["Ga", 0.2249, 0.7116, 0.6282], ["O", 0.3174, 0.7125, 0.2195], ["O", 0.7305, 0.8539, 0.9498], ["Ga", 0.4848, 0.7794, 0.4791], ["O", 0.6297, 0.6705, 0.1011], ["O", 0.6828, 0.023, 0.7512], ["Ga", 0.7282, 0.0337, 0.2395], ["O", 0.9971, 0.0323, 0.6546], ["O", 0.0419, 0.8874, 0.4408], ["O", 0.3592, 0.0481, 0.1959], ["O", 0.1961, 0.9193, 0.2733], ["O", 0.585, 0.5485, 0.518], ["Ga", 0.453, 0.1559, 0.2641], ["Ga", 0.2342, 0.2336, 0.4498], ["O", 0.4773, 0.8554, 0.1376], ["O", 0.6702, 0.1947, 0.9135], ["Hf", 0.7209, 0.021, 0.9303], ["Ga", 0.5284, 0.53, 0.3619], ["Ga", 0.1463, 0.4203, 0.6711], ["O", 0.821, 0.42, 0.5015], ["Ga", 0.6494, 0.7247, 0.9493], ["Ga", 0.6451, 0.3021, 0.2252], ["Hf", 0.933, 0.6453, 0.7057], ["O", 0.7719, 0.5653, 0.7117], ["O", 0.2231, 0.2274, 0.2918], ["O", 0.8503, 0.8279, 0.7385], ["O", 0.8602, 0.7697, 0.3416], ["Ga", 0.9141, 0.2217, 0.3108], ["O", 0.6173, 0.1411, 0.2776], ["O", 0.5078, 0.7824, 0.8844], ["Ga", 0.2269, 0.0585, 0.9385], ["Ga", 0.4034, 0.6627, 0.8428], ["O", 0.1836, 0.7081, 0.4351], ["O", 0.4824, 0.5129, 0.2095], ["O", 0.1158, 0.0655, 0.0482], ["O", 0.4381, 0.3732, 0.6003], ["Ga", 0.7367, 0.5487, 0.5543], ["Ga", 0.335, 0.2062, 0.7267], ["O", 0.2359, 0.0914, 0.7855], ["Ga", 0.7422, 0.8343, 0.4194], ["Ga", 0.4032, 0.5401, 0.5847], ["O", 0.8455, 0.6695, 0.5417], ["O", 0.8134, 0.2352, 0.7096], ["O", 0.5025, 0.2562, 0.1403], ["O", 0.807, 0.2858, 0.2117], ["Hf", 0.9279, 0.2568, 0.8375], ["O", 0.3911, 0.7064, 0.5823], ["Hf", 0.9855, 0.7179, 0.4456], ["O", 0.375, 0.5282, 0.4204], ["Ga", 0.994, 0.4235, 0.4787], ["Ga", 0.4723, 0.3959, 0.7641], ["O", 0.539, 0.0279, 0.9766], ["O", 0.0695, 0.3175, 0.7765], ["O", 0.8433, 0.0654, 0.3399], ["O", 0.2949, 0.9131, 0.9682], ["O", 0.8991, 0.0651, 0.8847], ["Ga", 0.453, 0.8948, 0.9858], ["O", 0.4552, 0.3826, 0.9424], ["Ga", 0.7267, 0.9013, 0.6567], ["Ga", 0.5892, 0.7707, 0.2144], ["O", 0.9863, 0.6103, 0.8616], ["Ga", 0.843, 0.3727, 0.0712], ["O", 0.4818, 0.1993, 0.7847], ["Ga", 0.2693, 0.6125, 0.0983], ["O", 0.6659, 0.8938, 0.2858], ["O", 0.6403, 0.2172, 0.5667], ["O", 0.129, 0.0884, 0.465], ["O", 0.4593, 0.5536, 0.746], ["Ga", 0.2856, 0.355, 0.9389], ["O", 0.0088, 0.1273, 0.22], ["O", 0.6406, 0.5717, 0.9117], ["Ga", 0.5234, 0.2963, 0.4866], ["O", 0.1433, 0.3486, 0.5232], ["O", 0.0588, 0.7298, 0.6225], ["O", 0.6804, 0.4044, 0.0911], ["O", 0.0938, 0.9097, 0.8426], ["Hf", 0.9495, 0.0307, 0.4747], ["O", 0.6288, 0.3662, 0.7571], ["O", 0.9637, 0.4887, 0.1038], ["Ga", 0.9526, 0.1028, 0.0692], ["O", 0.5563, 0.6989, 0.3523], ["O", 0.3943, 0.6065, 0.9962], ["Ga", 0.9522, 0.9435, 0.7844], ["O", 0.195, 0.4665, 0.9972], ["O", 0.1465, 0.6909, 0.0226], ["O", 0.3172, 0.1968, 0.9744], ["Ga", 0.2694, 0.6138, 0.34], ["O", 0.799, 0.0457, 0.0935], ["Hf", 0.5042, 0.2038, 0.9747], ["Ga", 0.0575, 0.5526, 0.9846], ["O", 0.2662, 0.7281, 0.7945], ["O", 0.2962, 0.3544, 0.7769]]}, "structure_after_r2scan": {"lattice_angstrom": [[11.342, 0.062, 0.018], [0.062, 11.592, -0.115], [0.018, -0.115, 11.646]], "sites_fractional": [["O", 0.5969, 0.3757, 0.3613], ["Ga", 0.3521, 0.8753, 0.2348], ["O", 0.0068, 0.4959, 0.6328], ["O", 0.293, 0.1618, 0.5875], ["Ga", 0.1789, 0.7964, 0.9135], ["O", 0.1949, 0.5277, 0.2201], ["Hf", 0.1768, 0.0823, 0.2251], ["Hf", 0.1757, 0.0339, 0.6204], ["Ga", 0.6496, 0.1969, 0.7377], ["O", 0.9203, 0.2121, 0.4816], ["O", 0.0116, 0.5572, 0.3821], ["Ga", 0.7269, 0.4687, 0.8252], ["O", 0.6258, 0.8302, 0.5436], ["Ga", 0.0441, 0.476, 0.245], ["O", 0.4142, 0.2167, 0.4072], ["O", 0.8465, 0.4001, 0.904], ["Ga", 0.7942, 0.2753, 0.5592], ["Ga", 0.2084, 0.8665, 0.4235], ["O", 0.2368, 0.8819, 0.5861], ["Hf", 0.5426, 0.5126, 0.0554], ["O", 0.3815, 0.8736, 0.3945], ["O", 0.9436, 0.2504, 0.0174], ["O", 0.8109, 0.9401, 0.5254], ["O", 0.0096, 0.3505, 0.3296], ["O", 0.2455, 0.5468, 0.6374], ["Ga", 0.2268, 0.7116, 0.6295], ["O", 0.3191, 0.7105, 0.2192], ["O", 0.7312, 0.8554, 0.9472], ["Ga", 0.4828, 0.7802, 0.4791], ["O", 0.636, 0.6703, 0.1015], ["O", 0.6828, 0.0243, 0.7503], ["Ga", 0.7245, 0.0348, 0.2382], ["O", 0.0005, 0.0306, 0.651], ["O", 0.0386, 0.8858, 0.4379], ["O", 0.3582, 0.045, 0.1956], ["O", 0.1933, 0.9151, 0.2706], ["O", 0.5855, 0.5521, 0.5171], ["Ga", 0.4434, 0.1628, 0.2597], ["Ga", 0.2422, 0.2347, 0.4484], ["O", 0.4793, 0.853, 0.1365], ["O", 0.6701, 0.1947, 0.9138], ["Hf", 0.7212, 0.0215, 0.9291], ["Ga", 0.5317, 0.5314, 0.3611], ["Ga", 0.152, 0.4191, 0.6719], ["O", 0.8232, 0.4196, 0.5052], ["Ga", 0.6535, 0.7246, 0.952], ["Ga", 0.6404, 0.3027, 0.2217], ["Hf", 0.9345, 0.6455, 0.7083], ["O", 0.7718, 0.5649, 0.7143], ["O", 0.2297, 0.2265, 0.29], ["O", 0.8525, 0.8309, 0.7365], ["O", 0.8545, 0.7596, 0.3453], ["Ga", 0.9106, 0.225, 0.3149], ["O", 0.6114, 0.144, 0.2692], ["O", 0.509, 0.7808, 0.8876], ["Ga", 0.2171, 0.0501, 0.9329], ["Ga", 0.4044, 0.6624, 0.844], ["O", 0.1827, 0.7071, 0.4321], ["O", 0.4882, 0.5172, 0.2091], ["O", 0.116, 0.0674, 0.053], ["O", 0.4422, 0.3775, 0.5981], ["Ga", 0.7379, 0.5495, 0.558], ["Ga", 0.3317, 0.201, 0.7323], ["O", 0.2334, 0.0833, 0.781], ["Ga", 0.7371, 0.8356, 0.4182], ["Ga", 0.4085, 0.5417, 0.5838], ["O", 0.8463, 0.669, 0.5474], ["O", 0.8169, 0.2345, 0.7112], ["O", 0.4916, 0.2608, 0.1385], ["O", 0.806, 0.2902, 0.2145], ["Hf", 0.9302, 0.2555, 0.8399], ["O", 0.3928, 0.7071, 0.5834], ["Hf", 0.9847, 0.7166, 0.4481], ["O", 0.3767, 0.5297, 0.4195], ["Ga", 0.9985, 0.4239, 0.4803], ["Ga", 0.4706, 0.3964, 0.7619], ["O", 0.5369, 0.0292, 0.9769], ["O", 0.0723, 0.3146, 0.7758], ["O", 0.8363, 0.0694, 0.3427], ["O", 0.2931, 0.9102, 0.9702], ["O", 0.8991, 0.0681, 0.881], ["Ga", 0.4535, 0.8955, 0.9879], ["O", 0.4528, 0.3829, 0.9412], ["Ga", 0.7272, 0.902, 0.6549], ["Ga", 0.5914, 0.769, 0.2154], ["O", 0.9838, 0.6145, 0.8647], ["Ga", 0.8423, 0.372, 0.0726], ["O", 0.4827, 0.198, 0.7836], ["Ga", 0.2667, 0.6127, 0.0983], ["O", 0.6658, 0.8954, 0.285], ["O", 0.6431, 0.2172, 0.5664], ["O", 0.1345, 0.0849, 0.4548], ["O", 0.4625, 0.5539, 0.7463], ["Ga", 0.2816, 0.3539, 0.9362], ["O", 0.0052, 0.1276, 0.2246], ["O", 0.6432, 0.5713, 0.9142], ["Ga", 0.5271, 0.2975, 0.4859], ["O", 0.1474, 0.3475, 0.5236], ["O", 0.0599, 0.7304, 0.6241], ["O", 0.6771, 0.3988, 0.0874], ["O", 0.0903, 0.913, 0.8585], ["Hf", 0.9476, 0.0312, 0.4719], ["O", 0.63, 0.3646, 0.7582], ["O", 0.9602, 0.4896, 0.1074], ["Ga", 0.952, 0.1048, 0.0736], ["O", 0.561, 0.7006, 0.3532], ["O", 0.3929, 0.6074, 0.9957], ["Ga", 0.9556, 0.9462, 0.7816], ["O", 0.1903, 0.4669, 0.9945], ["O", 0.142, 0.6914, 0.0259], ["O", 0.3122, 0.1948, 0.9634], ["Ga", 0.271, 0.6124, 0.3369], ["O", 0.7978, 0.0465, 0.0931], ["Hf", 0.5011, 0.2051, 0.9737], ["Ga", 0.0508, 0.5541, 0.9871], ["O", 0.2643, 0.7278, 0.7962], ["O", 0.2966, 0.3543, 0.7744]]}, "run_times": ["r²SCAN and HSE06 on the channel's crystal in our DFT code (8 atoms): 44 s on 16 vCPUs (Intel Xeon).", "melt, quench and vibrations of the glass with PET-MAD, 6 runs (117 atoms): 2,492 to 3,789 s each on 4 vCPUs (AMD EPYC).", "r²SCAN relaxation of the glass in our DFT code, 6 runs (117 atoms): 137 to 521 s each on 16 vCPUs (AMD EPYC, Intel Xeon).", "levels of the glass in our DFT code, once with HSE06 and twice with dielectric-dependent PBE0, 6 runs (117 atoms): 489 to 868 s each on 16 vCPUs (AMD EPYC).", "melt and quench of the insulator on the channel with PET-MAD, 10 runs (247 atoms): 598 to 1,613 s each on 16 vCPUs (AMD EPYC, Intel Xeon).", "r²SCAN relaxation of the stack in our DFT code, 10 runs (247 atoms): 286 to 769 s each on 16 vCPUs (Intel Xeon)."]}